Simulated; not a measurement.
{"formula": "Ti2RhGe2", "space_group": "P4/mbm", "property": "optical response and colour of a metal", "method": {"name": "r²SCAN", "program": "dft", "known_error": "In our tests on 21 metals, its reflectance near 633 nm missed the measured one by 4 percentage points in the median, but by 19 to 28 in copper, TiN and AuAl₂, and in an earlier test by 38 in VN."}, "notes": ["The spectrum is that of independent particles, without local fields or spin–orbit coupling. The free electrons' damping isn't calculated, but taken as 0.1 eV. The transitions between bands are smeared by 0.1 eV, and their lifetimes, which would smooth peaks and dips, are left out.", "A reflectance is a flat surface's at normal incidence, and the colour is that of its mirror reflection in daylight. They and ε are means over polarisations. The film is free-standing and has that mean ε, and the sunlight is AM1.5G. The sphere is far smaller than the wavelength, and a value for a range is a mean over photon energy. The dip is the lowest clear local minimum from 390 to 750 nm, and its place is only rough.", "The lowest plasmon is taken as the first energy at which ε₁ rises through zero with an ε₂ under 2, or under 5 if that zero is sharp. The strongest peak of energy loss can lie far higher. Over 8 eV ε₁ often grazes zero, so the plasmon can be many eV wide, and another zero could have counted. Its energy hasn't been tested against measurement."], "structure": {"cell": {"a": 6.293, "c": 3.907}, "sites": [["Ti", "4g", 0.1629, 0.6629, 0], ["Rh", "2b", 0, 0, 0.5], ["Ge", "4h", 0.3596, 0.8596, 0.5]], "relaxed_in": "r²SCAN", "starting_structure": "a calculated one from the Alexandria database"}, "values": {"unscreened_plasma_energy_of_free_electrons_eV": 1.9, "least_unscreened_plasma_energy_over_polarisations_eV": 1.35, "polarisation_of_plasmon_and_onset": "along c", "lowest_plasmon_eV": 17.83, "interband_onset_eV": null, "reflectance_percent": {"450 nm": 48, "550 nm": 48, "633 nm": 50, "650 nm": 50}, "permittivity_at_633_nm": {"ε1": 7.5, "ε2": 22}, "dip_in_reflectance": {"wavelength_nm": 530, "reflectance_percent": 48}, "interband_ε2": {"0.5 eV": 43, "0.75 eV": 39, "1 eV": 30, "1.25 eV": 28, "1.5 eV": 25, "2 eV": 22, "3 eV": 16, "5 eV": 9.7}, "colour_CIELAB": {"L*": 75, "a*": 2, "b*": -1, "C*": 2}, "sunlight_absorbed_by_an_opaque_piece_percent": 48, "daylight_through_a_10_nm_film_percent": 22, "width_of_hyperbolic_range_eV": 0.0, "absorption_of_a_small_sphere_in_water_um2_per_um3": {"400 to 700 nm": 12, "700 to 1350 nm": 4.6}, "mean_interband_ε2_from_800_to_2500_nm": 33}, "ground_state": {"method": "r²SCAN", "program": "dft", "energy_above_hull_meV_per_atom": 49, "magnetic_order": "none"}, "notes_on_the_results": {"notes": ["The free electrons' plasma energy is 1.90 eV (1.4 across c and 2.7 along c). The plasmon is given for light polarised along c, where the crystal conducts best. That polarisation's ε₁ first rises through zero at 0.33 eV, but with an ε₂ of 38 that is too damped to count as a plasmon. The lowest zero that is sharp, or has little loss, is the plasmon at 17.83 eV.", "Up to 8 eV, the mean ε₂ of the transitions between bands has a local peak of 49 at 0.6 eV. For light polarised along c, the ε₂ of the transitions between bands is already over 1 at 0.3 eV, the lowest energy that is looked at, so no onset is given. A clear window, in which it stays under 1 just above the plasmon, is looked for only where the plasmon lies under 5 eV.", "At 633 nm, by axis, ε is 9.3 + 26i across c and 3.8 + 13i along c. Depending on the polarisation, it reflects 54% across c and 42% along c, a contrast of 12 points.", "Between 0.5 and 5 eV, a small sphere of it in water absorbs with its most prominent peak at 4.68 eV, where its cross-section for each volume is 50 μm² per μm³ and ε is −0.04 + 7.8i for the polarisation that absorbs most. The sphere's plasmon needs ε₁ near −3.5 and a small ε₂.", "From 3.84 eV to 4.58 eV, ε₁ is negative for one polarisation and positive for another, and that is the widest of several such stretches. But to count as hyperbolic it has to be larger in size than ε₂ in both, and no such range is 0.05 eV wide. Within that stretch it comes nearest at 4.32 eV, where ε is −1.7 + 10i across c and 2.9 + 14i along c."]}, "run_times": {"this_property": ["r²SCAN single point with independent-particle optics (10 atoms, 384 k-points, 96-point k-mesh for the optics, 148 bands, k·p interpolation between the k-points): 57 s on 4 vCPUs (AMD EPYC)."]}}